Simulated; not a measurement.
{"formula": "NaCaSiO3(OH)", "space_group": "P2_1", "property": "Bader charges", "method": {"name": "r²SCAN, with Bader's analysis of the density", "program": "our DFT code", "known_error": "In our tests on over 100 crystals, our DFT code's and VASP's mean charges of an element differed by 0.01 e in the median, and by about 0.3 e at most, in perchlorates, where our DFT code's match a calculation with all the electrons."}, "notes": ["Sites are numbered by element in the order of the structure's list, and are given only where an element's atoms differ by 0.05 e or more.", "A Bader charge is not an oxidation state: in a salt it's usually smaller, and in an alloy it also counts how the atoms share the space.", "Our own script averages the atoms' charges, and gives any maximum of the density on a bond between two like atoms of a non-metal or metalloid to those atoms.", "The remaining notes are on the crystal's structure and ground state.", "The gap in r²SCAN is typically 20 to 30% too narrow, by our tests."], "structure": {"cell": {"a": 5.4, "b": 7.033, "c": 5.453, "beta": 116.46}, "sites": [["Na", "2a", 0.1376, 0, 0.2572], ["Ca", "2a", 0.504, 0.2516, -0.007], ["H", "2a", 0.4603, 0.268, 0.4639], ["Si", "2a", 0.1566, 0.5116, 0.3737], ["O", "2a", 0.1755, 0.0024, 0.802], ["O", "2a", 0.2651, 0.5047, 0.7032], ["O", "2a", 0.2885, 0.6928, 0.2884], ["O", "2a", 0.2888, 0.315, 0.2948]], "relaxed_in": "r²SCAN", "starting_structure": "a measured one from the Crystallography Open Database"}, "values": {"mean_charges_e": {"Na": 0.88, "Ca": 1.63, "H": 0.63, "Si": 3.3, "O": -1.61}, "charges_of_unlike_sites_e": {"O1": -1.65, "O2": -1.64, "O3": -1.61, "O4": -1.54}, "mean_basin_volumes_Å3": {"Na": 8.6, "Ca": 11.9, "H": 1.3, "Si": 2.9, "O": 17.0}}, "ground_state": {"method": "r²SCAN", "program": "our DFT code", "energy_above_hull_meV_per_atom": 0, "magnetic_order": "none"}, "run_times": {"this_property": ["Our DFT code, r²SCAN single point with Bader charges (16 atoms, 192 k-points): 26 s on 4 vCPUs (AMD EPYC)."]}}